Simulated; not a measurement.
{"formula": "Sr2SnO4", "space_group": "Cmce", "property": "surface energy and band edges", "of": {"face": "(1 1 0)", "termination": "O, with O at 0.37 Å and Sr at 0.45 Å beneath it as cut"}, "method": {"name": "r²SCAN on a slab, with HSE06 for the band edges that are marked so", "program": "dft", "known_error": "In our tests on ten faces, ionisation energies were on average 0.4 eV off in HSE06 and 0.8 in r²SCAN, and up to 1.1 and 1.7 too low (MgO), and seven faces' affinities 0.3 and 0.4 eV off on average, and up to 0.9 and 1.2; the surface energy is untested."}, "notes": ["The band edges are the crystal's own, and leave out the face's states in the gap.", "The cut parts a slightly buckled plane of atoms, and a face that ends in the whole plane can have very different values.", "The cut breaks 25.0 Sr–O (2.41 to 2.87 Å) and 5.0 Sn–O (2.05 Å) bonds per nm², for the two new faces together.", "The slab is bare and stoichiometric. A learned potential (PET-OMat) chose its cut and starting positions, from which r²SCAN relaxed it, with its middle held. A reconstruction may have been missed.", "The values leave out spin–orbit coupling.", "The remaining notes are on the crystal's structure and ground state.", "The gap in r²SCAN is typically 20 to 30% too narrow, by our tests."], "structure": {"cell": {"a": 5.718, "b": 12.535, "c": 5.807}, "sites": [["Sr", "8f", 0, 0.1469, 0.4873], ["Sn", "4a", 0, 0, 0], ["O", "8e", 0.25, 0.4833, 0.25], ["O", "8f", 0, 0.1628, 0.0468]], "relaxed_in": "r²SCAN", "starting_structure": "a calculated one from the Materials Project", "slab": {"atoms": 42, "thickness_A": 15.6, "surface_cell": {"a": 5.81, "b": 6.89, "gamma": 90.0}}}, "values": {"surface_energy_J_per_m2": 1.36, "ionisation_energy_eV": 5.93, "electron_affinity_eV": 2.26, "ionisation_energy_hse06_eV": 6.64, "electron_affinity_hse06_eV": 2.03, "gap_at_face_eV": 2.87, "filled_surface_states_above_valence_top_eV": 0.35, "empty_surface_states_below_conduction_bottom_eV": 0.45, "tensile_surface_stress_averaged_over_directions_N_per_m": 0.5, "outer_atoms_move_out_from_slab_middle_A": {"O": -0.24}}, "ground_state": {"method": "r²SCAN", "program": "dft", "energy_above_hull_meV_per_atom": 0, "magnetic_order": "none"}, "run_times": {"this_property": ["The learned potential PET-OMat, screening and relaxations of candidate slabs, 3 runs (at most 128 atoms): from 86 s (1 face) to 6.7 min (13 faces) on 16 vCPUs, summing to 9.8 min.", "r²SCAN relaxation in a fixed cell, 6 runs (9 k-points, cell with vacuum): from 36 s (42 atoms, 3 steps) to 2.6 min (42 atoms, 7 steps) on 16 vCPUs, summing to 8.7 min.", "r²SCAN single point, 9 runs: from 4 s (14 atoms, 4×4×4 k-mesh) to 28 s (28 atoms, 12 k-points, cell with vacuum) on 4 vCPUs (AMD EPYC), summing to 2.2 min.", "r²SCAN single point, 3 runs (42 atoms, cell with vacuum): from 24 s to 70 s (both of those: 12 k-points) on 16 vCPUs, summing to 2.1 min.", "r²SCAN single point with band energies, 3 runs (42 atoms, cell with vacuum): from 84 s (12 k-points, bands at 29 k-points) to 2.6 min (12 k-points, bands at 22 k-points) on 16 vCPUs, summing to 5.5 min.", "r²SCAN single point with band energies (14 atoms, 36 k-points, bands at 1 k-point): 4 s on 4 vCPUs (AMD EPYC).", "HSE06 single point with band energies (14 atoms, 36 k-points, bands at 1 k-point): 21 s on 16 vCPUs (AMD EPYC).", "HSE06 single point, 3 runs (28 atoms, cell with vacuum): from 4.3 min (9 k-points) to 4.7 min (6 k-points) on 16 vCPUs, summing to 14 min.", "Together these used 11 vCPU-hours.", "These runs were for 3 cuts of its faces together."]}}